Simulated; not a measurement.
{"formula": "ZnRh2O4", "space_group": "Fd-3m", "property": "point defect", "of": {"defect": "V on Rh's site"}, "method": {"name": "HSE06 supercell at one k-point, with the atoms held where r²SCAN left them after a search in PBEsol, and corrected for its size", "program": "VASP 6.6.1, with our DFT code for the band gap and the permittivities, and pydefect 0.10.1 for the correction", "known_error": "Twelve levels of V to Ni in five semiconductors, none an oxide or halide, lay 0.2 eV too near the valence band on average and up to 0.75."}, "notes": ["Where V has a partly filled d or f shell, its levels are less sure, since its structures and spins come from semilocal functionals, and a hybrid too can misplace such a shell.", "Only the nearest neighbours are listed, so longer bonds may be left out.", "In such a compound of Rh, HSE06's gap may be too wide as well as too narrow, and the levels' depths err with it.", "The remaining notes are on the crystal's structure and ground state.", "The gap of an oxide of Zn, Cd, In or tetravalent Sn in r²SCAN is often half the real one."], "caution": "Some of these results are doubtful; see the notes after them.", "structure": {"origin_choice": 2, "cell": {"a": 8.521}, "sites": [["Zn", "8a", 0.125, 0.125, 0.125], ["Rh", "16d", 0.5, 0.5, 0.5], ["O", "32e", 0.2599, 0.2599, 0.2599]], "relaxed_in": "r²SCAN", "starting_structure": "a measured one from the Crystallography Open Database"}, "values": {"host_band_gap_eV": 2.9, "stable_charges": [1, 0], "further_charges_may_be_stable": true, "transition_levels": [{"charges": "+1/0", "above_valence_band_eV": 0.75, "below_conduction_band_eV": 2.15}]}, "ground_state": {"method": "r²SCAN", "program": "our DFT code", "energy_above_hull_meV_per_atom": 0, "magnetic_order": "none"}, "notes_on_the_results": {"notes": ["Charges from +2 to −4 were calculated, in a supercell of 84 atoms whose images lie 10.4 Å apart. There, at one mean-value k-point, away from Γ, VASP relaxed 36 defect structures with PBEsol, and then, with r²SCAN, the best at each charge that the defect held. A relaxation stops, often at its first step in the second functional, once it is predicted to gain under 4 meV more in the first or 8 meV in the second, and that gain is counted. One that runs out of steps may have up to 50 meV left. The size correction (after Kumagai and Oba) uses a static permittivity of 11.0.", "VASP then ran HSE06 on six of the defect's structures and on the perfect cell, with the atoms held. Those are the states that were stable in r²SCAN or might become so, with any other spin that lay lowest in PBEsol but that neither of the two could hold, and the hybrid hasn't tested any other charge. The valence-band top is the perfect cell's highest level, moved by r²SCAN's step from its k-point to the true top, and the gap of 2.9 eV is HSE06's by our DFT code.", "As the Fermi level rises through the gap, the defect's charge goes from +1 to 0. (+1/0) lies 0.75 eV above the valence-band top and 2.15 eV below the conduction-band bottom. No negative state was found to be stable in the gap (though the crossing (0/−1) lies only 0.30 eV inside the conduction band).", "Counting from the valence-band top, the study from r²SCAN's energies, in the same gap, has (+2/+1) at 0.37 eV; (+1/0) at 1.29 eV; (0/−1) at 2.72 eV.", "At a charge of +1, with one unpaired electron and 93% of the atoms' spin on one V, it has 6 O at 1.98 Å, where Rh had 6 O at 2.05 Å. At a charge of 0, with two unpaired electrons and 97% of the atoms' spin on one V, it has 6 O at 2.03 Å, where Rh had 6 O at 2.05 Å.", "In HSE06 some of the charge is in a band at a charge of −2, so that state is left out.", "At a charge of −4 the run of a structure that isn't among the stable ones in r²SCAN didn't finish soundly, and is left out.", "At a charge of −1, HSE06 leaves a force of 0.9 eV/Å, net of any in the perfect cell, on an atom of a localised state that misses being stable by 0.30 eV, so that state might gain up to some tenths of an eV by relaxing."]}, "run_times": {"this_property": ["Our DFT code, r²SCAN single point (14 atoms, 4×4×4 k-mesh): 4 s on 4 vCPUs (AMD EPYC 9R14).", "Our DFT code, HSE06 single point with band energies (14 atoms, 5×5×5 k-mesh, bands at 3 k-points): 57 s on 16 vCPUs (AMD EPYC).", "Our DFT code, r²SCAN single point with band energies (14 atoms, 5×5×5 k-mesh, bands at 4 k-points): 7 s on 4 vCPUs (AMD EPYC).", "Our DFT code, r²SCAN DFPT Γ-point phonons, permittivity and Born charges with their ground state (14 atoms, 5×5×5 k-mesh, further k-points of its own for the field's response): 37 s on 16 vCPUs (AMD EPYC).", "pydefect, finite-size charge corrections, 41 runs: 1 to 4 s each on 4 vCPUs, summing to 1.8 min.", "Its runs, timed or not, include those on the perfect crystal, and the semilocal search for the defect's structures."]}}